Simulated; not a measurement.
{"series": "Capture at the (-1/-2) level of Cd on a group-IV site, in several hosts", "what_changes": "the host", "about": "These values are gathered from the members' own records, and the series may have further members that aren't given here. A pair of members is compared in the methods that have both. The methods disagree on it if two put it in opposite orders, each by more than any stated margin, and it's otherwise too close to tell if one is within that margin. Signs are counted likewise. A percentage is null where the mean size is within the margin. Agreement between methods doesn't show that they're right.", "quantities": [{"quantity": "the level above the valence band, in eV", "methods_and_checks": ["DFT, in supercells of 120 to 224 sites, with the screened hybrid HSE06, r²SCAN with 1/ε∞ of exact exchange (DD-r²SCAN), the middle-range hybrid HISS and plain r²SCAN. Each has its own band edges and its own curves, along the line between the two charges' minima. A small v is a vacancy. HSE06's levels passed their lab check, missing 55 measured ones, mostly in Si, Ge and GaN, by 0.13 eV on average (10% of the gap), while HISS's and r²SCAN's failed it. HSE06's differences within a host missed by 0.14 eV, nearly their own mean size, its only three in oxides were about 0.4 eV too shallow, and no gate oxide or silicon nitride was checked."], "members": [{"member": "Cd_Si in SiGe, ordered as zinc blende (the real alloy is random)", "HSE06": 0.55, "DD-r²SCAN": 0.55, "HISS": 0.7, "r²SCAN": 0.42}, {"member": "Cd_Si in silicon", "note": "Its own record has further notes.", "HSE06": 0.81, "DD-r²SCAN": 0.81, "HISS": 1.0, "r²SCAN": 0.63}, {"member": "Cd_Si in 4H-SiC", "note": "It lies on the hexagonal site of Si.", "HSE06": 1.4, "HISS": 1.67, "r²SCAN": 1.15}, {"member": "Cd_C in diamond", "HSE06": 3.48, "DD-r²SCAN": 3.66, "HISS": 3.83, "r²SCAN": 3.07}]}, {"quantity": "the mean of the two charges' relaxation energies, in eV", "methods_and_checks": ["DFT, in supercells of 120 to 224 sites, with the screened hybrid HSE06, r²SCAN with 1/ε∞ of exact exchange (DD-r²SCAN), the middle-range hybrid HISS and plain r²SCAN. Each has its own band edges and its own curves, along the line between the two charges' minima. A small v is a vacancy. These missed their lab check: 20 in HSE06, mostly in GaN, were too large by 0.17 eV on average (53% of their mean), as an offset and not a factor, though changes within a host were good to 28%."], "members": [{"member": "Cd_Si in SiGe, ordered as zinc blende (the real alloy is random)", "note": "r²SCAN's rests on an extended curve.", "HSE06": 0.12, "DD-r²SCAN": 0.1, "HISS": 0.17, "r²SCAN": 0.05}, {"member": "Cd_Si in silicon", "note": "Its own record has further notes.", "HSE06": 0.13, "DD-r²SCAN": 0.12, "HISS": 0.16, "r²SCAN": 0.07}, {"member": "Cd_Si in 4H-SiC", "note": "It lies on the hexagonal site of Si.", "HSE06": 0.31, "DD-r²SCAN": 0.33, "HISS": 0.39}, {"member": "Cd_C in diamond", "HSE06": 0.11, "DD-r²SCAN": 0.11, "HISS": 0.12, "r²SCAN": 0.08}]}, {"quantity": "the classical barrier to capturing an electron, in eV, where the level is in the gap and the curves give one under 2.5", "methods_and_checks": ["DFT, in supercells of 120 to 224 sites, with the screened hybrid HSE06, r²SCAN with 1/ε∞ of exact exchange (DD-r²SCAN), the middle-range hybrid HISS and plain r²SCAN. Each has its own band edges and its own curves, along the line between the two charges' minima. A small v is a vacancy. These missed their lab check: half of 16 in HSE06 were 0.12 to 2.3 eV where the measured activation energy is under 0.09, so a high one doesn't show that the real capture is slow."], "members": [{"member": "Cd_Si in SiGe, ordered as zinc blende (the real alloy is random)", "note": "HSE06's, DD-r²SCAN's and HISS's rest on an extended curve."}, {"member": "Cd_Si in silicon", "note": "Its own record has further notes.", "HSE06": 0.06, "DD-r²SCAN": 0.07, "HISS": 0.08, "r²SCAN": 0.01}, {"member": "Cd_Si in 4H-SiC", "note": "It lies on the hexagonal site of Si."}, {"member": "Cd_C in diamond", "note": "HSE06's is over 2.5."}]}, {"quantity": "the classical barrier to capturing a hole, in eV, where the level is in the gap and the curves give one under 2.5"}]}